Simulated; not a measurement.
{"material": "amorphous Sc₀.₈Al₀.₂O₁.₅ on 4H-SiC", "family": "amorphous insulators on GaN and silicon carbide", "design": {"channel": "4H-SiC", "host": "Sc", "guest": "Al", "share": 0.2, "nitrogen": 0}, "what": "one periodic stack of amorphous Sc₀.₈Al₀.₂O₁.₅ and 4H-SiC(0001), with two interfaces", "formula": "Al8Sc32C120H24O72Si120", "method": "Quenched from the melt with the learned potential PET-MAD, and partly relaxed in r²SCAN with the channel's inner planes held. The barriers use this stack's line-up, HSE06 edges for the channel, and dielectric-dependent PBE0 edges for the vibrating glass. The channel is two mirrored halves, whose backs are capped with hydrogen and face each other across a gap.", "check_against_measurements": {"summary": "Barriers for holes were compared with 18 photoemission values from three groups, mostly of simple oxides on GaN. A change of insulator within one group's values was 0.63 eV off, against 1.03 eV for predicting no change, but among the metal oxides alone it was hardly better than predicting no change. Barriers for electrons failed the same check (1.6 eV off, no better than no change), and oxynitrides, the interface's own dipole and the other properties are unchecked.", "properties": {"barrier for holes": {"bar": "missed, with an error in a change of 0.63 eV, where 0.5 was allowed and predicting no change gives 1.03", "least_change_taken_as_resolved": "0.65 eV"}}, "failed": {"barrier for electrons": "an error in a change of 1.63 eV, against a bar of 0.50 and 1.60 for predicting no change"}}, "known_limit": "Against 12 measured cases on GaN and SiC, ten of this method's conduction edges were within about 0.8 eV, as often high as low. MgO's was about 3 eV too low, and that of an oxide of Al and Ti 1.5 eV too high. So a change in the barrier for electrons between insulators was no better than predicting none.", "caveats": ["By our own rule, a cell is partly crystallised if its cations' strongest Bragg peak is over half a perfect crystal's. Glassy ones have 0.15 to 0.4 of it, and some lie between.", "The hybrid's gaps of these glasses can miss those of real films by about 2 eV either way. Silica's is 9.9 eV against a measured 8.9 (Afanas'ev and Stesmans, 2000), and MgO's barriers on GaN are 2.3 eV for holes and 0.1 for electrons, against a measured 1.2 and 2.8 (Supardan and colleagues, 2019)."], "quench_ps": 13.8, "partly_crystallised": false, "strongest_bragg_peak_of_the_cations": 0.426, "barriers_ev": {"electrons": 0.579, "holes": 2.32}, "r2scan_gap_at_one_k_point_ev": 2.616, "largest_force_left_ev_angstrom": 0.085, "structure_from_learned_potential": {"lattice_angstrom": [[9.228, 5.328, 0.0], [-9.228, 5.328, 0.0], [0.0, 0.0, 45.883]], "sites_fractional": [["Si", 0.9972, 0.4979, 0.5969], ["Si", 0.1633, 0.8299, 0.598], ["Si", 0.998, 0.9968, 0.5999], ["Si", 0.1644, 0.3328, 0.5968], ["Si", 0.331, 0.664, 0.5966], ["Si", 0.3319, 0.1622, 0.5968], ["Si", 0.4974, 0.4962, 0.5963], ["Si", 0.6658, 0.8336, 0.5973], ["Si", 0.4997, 0.9969, 0.5975], ["Si", 0.6659, 0.3297, 0.5967], ["Si", 0.8297, 0.6629, 0.5977], ["Si", 0.8321, 0.1675, 0.5976], ["C", 0.1644, 0.6641, 0.5837], ["C", 0.3317, 0.9959, 0.584], ["C", 0.1642, 0.164, 0.5846], ["C", 0.3321, 0.4978, 0.583], ["C", 0.4985, 0.8308, 0.5835], ["C", 0.4991, 0.3306, 0.5834], ["C", 0.6646, 0.6653, 0.584], ["C", 0.8336, 0.0002, 0.5848], ["C", 0.6651, 0.1642, 0.5832], ["C", 0.8313, 0.4977, 0.5834], ["C", 0.9967, 0.8312, 0.5844], ["C", 0.9981, 0.3324, 0.5835], ["Si", 0.1661, 0.6663, 0.5425], ["Si", 0.333, 0.9991, 0.5427], ["Si", 0.1657, 0.1657, 0.5429], ["Si", 0.3332, 0.4997, 0.5421], ["Si", 0.4997, 0.833, 0.5424], ["Si", 0.5, 0.3328, 0.5423], ["Si", 0.6664, 0.6666, 0.5425], ["Si", 0.8337, 0.0002, 0.543], ["Si", 0.6664, 0.1661, 0.5423], ["Si", 0.8331, 0.4998, 0.5423], ["Si", 0.9993, 0.8332, 0.543], ["Si", 0.9995, 0.3332, 0.5424], ["C", 0.1667, 0.5, 0.5288], ["C", 0.3333, 0.8333, 0.5288], ["C", 0.1667, 1.0, 0.5288], ["C", 0.3333, 0.3333, 0.5288], ["C", 0.5, 0.6667, 0.5288], ["C", 0.5, 0.1667, 0.5288], ["C", 0.6667, 0.5, 0.5288], ["C", 0.8333, 0.8333, 0.5288], ["C", 0.6667, 1.0, 0.5288], ["C", 0.8333, 0.3333, 0.5288], ["C", 0.0, 0.6667, 0.5288], ["C", 0.0, 0.1667, 0.5288], ["Si", 0.1667, 0.5, 0.4875], ["Si", 0.3333, 0.8333, 0.4875], ["Si", 0.1667, 1.0, 0.4875], ["Si", 0.3333, 0.3333, 0.4875], ["Si", 0.5, 0.6667, 0.4875], ["Si", 0.5, 0.1667, 0.4875], ["Si", 0.6667, 0.5, 0.4875], ["Si", 0.8333, 0.8333, 0.4875], ["Si", 0.6667, 1.0, 0.4875], ["Si", 0.8333, 0.3333, 0.4875], ["Si", 0.0, 0.6667, 0.4875], ["Si", 0.0, 0.1667, 0.4875], ["C", 0.1667, 0.6667, 0.4738], ["C", 0.3333, 0.0, 0.4738], ["C", 0.1667, 0.1667, 0.4738], ["C", 0.3333, 0.5, 0.4738], ["C", 0.5, 0.8333, 0.4738], ["C", 0.5, 0.3333, 0.4738], ["C", 0.6667, 0.6667, 0.4738], ["C", 0.8333, 0.0, 0.4738], ["C", 0.6667, 0.1667, 0.4738], ["C", 0.8333, 0.5, 0.4738], ["C", 0.0, 0.8333, 0.4738], ["C", 0.0, 0.3333, 0.4738], ["Si", 0.1667, 0.6667, 0.4326], ["Si", 0.3333, 0.0, 0.4326], ["Si", 0.1667, 0.1667, 0.4326], ["Si", 0.3333, 0.5, 0.4326], ["Si", 0.5, 0.8333, 0.4326], ["Si", 0.5, 0.3333, 0.4326], ["Si", 0.6667, 0.6667, 0.4326], ["Si", 0.8333, 0.0, 0.4326], ["Si", 0.6667, 0.1667, 0.4326], ["Si", 0.8333, 0.5, 0.4326], ["Si", 0.0, 0.8333, 0.4326], ["Si", 0.0, 0.3333, 0.4326], ["C", 1.0, 0.5, 0.419], ["C", 0.1667, 0.8333, 0.419], ["C", 0.0, 0.0, 0.419], ["C", 0.1667, 0.3333, 0.419], ["C", 0.3333, 0.6667, 0.419], ["C", 0.3333, 0.1667, 0.419], ["C", 0.5, 0.5, 0.419], ["C", 0.6667, 0.8333, 0.419], ["C", 0.5, 1.0, 0.419], ["C", 0.6667, 0.3333, 0.419], ["C", 0.8333, 0.6667, 0.419], ["C", 0.8333, 0.1667, 0.419], ["Si", 1.0, 0.5, 0.3778], ["Si", 0.1667, 0.8333, 0.3778], ["Si", 0.0, 0.0, 0.3778], ["Si", 0.1667, 0.3333, 0.3778], ["Si", 0.3333, 0.6667, 0.3778], ["Si", 0.3333, 0.1667, 0.3778], ["Si", 0.5, 0.5, 0.3778], ["Si", 0.6667, 0.8333, 0.3778], ["Si", 0.5, 1.0, 0.3778], ["Si", 0.6667, 0.3333, 0.3778], ["Si", 0.8333, 0.6667, 0.3778], ["Si", 0.8333, 0.1667, 0.3778], ["C", 0.1667, 0.6667, 0.364], ["C", 0.3333, 0.0, 0.364], ["C", 0.1667, 0.1667, 0.364], ["C", 0.3333, 0.5, 0.364], ["C", 0.5, 0.8333, 0.364], ["C", 0.5, 0.3333, 0.364], ["C", 0.6667, 0.6667, 0.364], ["C", 0.8333, 0.0, 0.364], ["C", 0.6667, 0.1667, 0.364], ["C", 0.8333, 0.5, 0.364], ["C", 0.0, 0.8333, 0.364], ["C", 0.0, 0.3333, 0.364], ["H", 0.1667, 0.6667, 0.3407], ["H", 0.3333, 0.0, 0.3407], ["H", 0.1667, 0.1667, 0.3407], ["H", 0.3333, 0.5, 0.3407], ["H", 0.5, 0.8333, 0.3407], ["H", 0.5, 0.3333, 0.3407], ["H", 0.6667, 0.6667, 0.3407], ["H", 0.8333, 0.0, 0.3407], ["H", 0.6667, 0.1667, 0.3407], ["H", 0.8333, 0.5, 0.3407], ["H", 0.0, 0.8333, 0.3407], ["H", 0.0, 0.3333, 0.3407], ["Si", 0.0014, 0.5067, 0.9989], ["Si", 0.1689, 0.8374, 0.9994], ["Si", 0.9968, 0.0018, 0.9987], ["Si", 0.1675, 0.3358, 0.9993], ["Si", 0.3355, 0.6698, 0.0009], ["Si", 0.3343, 0.1719, 0.9996], ["Si", 0.5008, 0.5049, 0.9996], ["Si", 0.6663, 0.8365, 0.0007], ["Si", 0.502, 0.0064, 0.0007], ["Si", 0.67, 0.3411, 0.9994], ["Si", 0.8367, 0.6703, 0.9984], ["Si", 0.832, 0.1688, 0.9995], ["C", 0.1686, 0.6705, 0.0136], ["C", 0.3338, 0.0045, 0.0135], ["C", 0.1657, 0.1682, 0.0127], ["C", 0.3339, 0.5022, 0.0138], ["C", 0.5005, 0.8374, 0.014], ["C", 0.5013, 0.3384, 0.0133], ["C", 0.6688, 0.6696, 0.0129], ["C", 0.8322, 0.0021, 0.0142], ["C", 0.6681, 0.173, 0.0135], ["C", 0.8356, 0.5049, 0.0134], ["C", 0.0013, 0.8366, 0.0126], ["C", 0.0008, 0.3375, 0.0124], ["Si", 0.1668, 0.6672, 0.0547], ["Si", 0.3331, 0.0007, 0.0548], ["Si", 0.1663, 0.1667, 0.0544], ["Si", 0.3334, 0.5, 0.0549], ["Si", 0.5002, 0.8342, 0.0551], ["Si", 0.5003, 0.3343, 0.0546], ["Si", 0.6673, 0.667, 0.0545], ["Si", 0.8332, 0.0003, 0.0549], ["Si", 0.6671, 0.168, 0.0547], ["Si", 0.8337, 0.5008, 0.0545], ["Si", 0.0, 0.8338, 0.0542], ["Si", 0.0001, 0.3341, 0.0542], ["C", 0.1667, 0.5, 0.0685], ["C", 0.3333, 0.8333, 0.0685], ["C", 0.1667, 1.0, 0.0685], ["C", 0.3333, 0.3333, 0.0685], ["C", 0.5, 0.6667, 0.0685], ["C", 0.5, 0.1667, 0.0685], ["C", 0.6667, 0.5, 0.0685], ["C", 0.8333, 0.8333, 0.0685], ["C", 0.6667, 1.0, 0.0685], ["C", 0.8333, 0.3333, 0.0685], ["C", 0.0, 0.6667, 0.0685], ["C", 0.0, 0.1667, 0.0685], ["Si", 0.1667, 0.5, 0.1098], ["Si", 0.3333, 0.8333, 0.1098], ["Si", 0.1667, 1.0, 0.1098], ["Si", 0.3333, 0.3333, 0.1098], ["Si", 0.5, 0.6667, 0.1098], ["Si", 0.5, 0.1667, 0.1098], ["Si", 0.6667, 0.5, 0.1098], ["Si", 0.8333, 0.8333, 0.1098], ["Si", 0.6667, 1.0, 0.1098], ["Si", 0.8333, 0.3333, 0.1098], ["Si", 0.0, 0.6667, 0.1098], ["Si", 0.0, 0.1667, 0.1098], ["C", 0.1667, 0.6667, 0.1235], ["C", 0.3333, 0.0, 0.1235], ["C", 0.1667, 0.1667, 0.1235], ["C", 0.3333, 0.5, 0.1235], ["C", 0.5, 0.8333, 0.1235], ["C", 0.5, 0.3333, 0.1235], ["C", 0.6667, 0.6667, 0.1235], ["C", 0.8333, 0.0, 0.1235], ["C", 0.6667, 0.1667, 0.1235], ["C", 0.8333, 0.5, 0.1235], ["C", 0.0, 0.8333, 0.1235], ["C", 0.0, 0.3333, 0.1235], ["Si", 0.1667, 0.6667, 0.1646], ["Si", 0.3333, 0.0, 0.1646], ["Si", 0.1667, 0.1667, 0.1646], ["Si", 0.3333, 0.5, 0.1646], ["Si", 0.5, 0.8333, 0.1646], ["Si", 0.5, 0.3333, 0.1646], ["Si", 0.6667, 0.6667, 0.1646], ["Si", 0.8333, 0.0, 0.1646], ["Si", 0.6667, 0.1667, 0.1646], ["Si", 0.8333, 0.5, 0.1646], ["Si", 0.0, 0.8333, 0.1646], ["Si", 0.0, 0.3333, 0.1646], ["C", 1.0, 0.5, 0.1782], ["C", 0.1667, 0.8333, 0.1782], ["C", 0.0, 0.0, 0.1782], ["C", 0.1667, 0.3333, 0.1782], ["C", 0.3333, 0.6667, 0.1782], ["C", 0.3333, 0.1667, 0.1782], ["C", 0.5, 0.5, 0.1782], ["C", 0.6667, 0.8333, 0.1782], ["C", 0.5, 1.0, 0.1782], ["C", 0.6667, 0.3333, 0.1782], ["C", 0.8333, 0.6667, 0.1782], ["C", 0.8333, 0.1667, 0.1782], ["Si", 1.0, 0.5, 0.2195], ["Si", 0.1667, 0.8333, 0.2195], ["Si", 0.0, 0.0, 0.2195], ["Si", 0.1667, 0.3333, 0.2195], ["Si", 0.3333, 0.6667, 0.2195], ["Si", 0.3333, 0.1667, 0.2195], ["Si", 0.5, 0.5, 0.2195], ["Si", 0.6667, 0.8333, 0.2195], ["Si", 0.5, 1.0, 0.2195], ["Si", 0.6667, 0.3333, 0.2195], ["Si", 0.8333, 0.6667, 0.2195], ["Si", 0.8333, 0.1667, 0.2195], ["C", 0.1667, 0.6667, 0.2332], ["C", 0.3333, 0.0, 0.2332], ["C", 0.1667, 0.1667, 0.2332], ["C", 0.3333, 0.5, 0.2332], ["C", 0.5, 0.8333, 0.2332], ["C", 0.5, 0.3333, 0.2332], ["C", 0.6667, 0.6667, 0.2332], ["C", 0.8333, 0.0, 0.2332], ["C", 0.6667, 0.1667, 0.2332], ["C", 0.8333, 0.5, 0.2332], ["C", 0.0, 0.8333, 0.2332], ["C", 0.0, 0.3333, 0.2332], ["H", 0.1667, 0.6667, 0.2566], ["H", 0.3333, 0.0, 0.2566], ["H", 0.1667, 0.1667, 0.2566], ["H", 0.3333, 0.5, 0.2566], ["H", 0.5, 0.8333, 0.2566], ["H", 0.5, 0.3333, 0.2566], ["H", 0.6667, 0.6667, 0.2566], ["H", 0.8333, 0.0, 0.2566], ["H", 0.6667, 0.1667, 0.2566], ["H", 0.8333, 0.5, 0.2566], ["H", 0.0, 0.8333, 0.2566], ["H", 0.0, 0.3333, 0.2566], ["O", 0.3287, 0.6534, 0.6324], ["Sc", 0.9905, 0.6089, 0.7938], ["O", 0.8294, 0.1792, 0.6333], ["Sc", 0.6545, 0.4776, 0.661], ["O", 0.8078, 0.8113, 0.8621], ["Sc", 0.9983, 0.6943, 0.6604], ["O", 0.2593, 0.0498, 0.8585], ["O", 0.5048, 0.8244, 0.6838], ["O", 0.8224, 0.1505, 0.9644], ["O", 0.1746, 0.8334, 0.9637], ["O", 0.46, 0.3858, 0.7362], ["O", 0.1304, 0.6541, 0.6891], ["Sc", 0.5976, 0.859, 0.7627], ["O", 0.507, 0.3428, 0.9166], ["O", 0.151, 0.8179, 0.6333], ["O", 0.0297, 0.3539, 0.9067], ["Sc", 0.8023, 0.2831, 0.775], ["Sc", 0.6878, 0.0053, 0.6636], ["O", 0.3379, 0.5188, 0.9172], ["O", 0.6615, 0.8373, 0.6333], ["O", 0.4978, 0.0132, 0.965], ["Sc", 0.0035, 0.2239, 0.7107], ["O", 0.2425, 0.174, 0.8105], ["O", 0.3565, 0.0093, 0.6962], ["O", 0.0761, 0.6259, 0.7538], ["Sc", 0.9301, 0.7369, 0.8691], ["O", 0.4853, 0.8025, 0.917], ["O", 0.7926, 0.4746, 0.7853], ["Al", 0.4547, 0.544, 0.8072], ["O", 0.5136, 0.8136, 0.8622], ["O", 0.0872, 0.2542, 0.8517], ["O", 0.6285, 0.6245, 0.6857], ["O", 0.6715, 0.3281, 0.6329], ["Sc", 0.3084, 0.2865, 0.772], ["Sc", 0.1543, 0.4756, 0.7581], ["Al", 0.7705, 0.7108, 0.7125], ["O", 0.3449, 0.1873, 0.9637], ["O", 0.5006, 0.5179, 0.9632], ["O", 0.8202, 0.6466, 0.6334], ["Sc", 0.6845, 0.5275, 0.9314], ["O", 0.2031, 0.1829, 0.9004], ["Al", 0.8321, 0.3265, 0.6577], ["Sc", 0.3502, 0.8515, 0.9382], ["O", 0.6621, 0.8376, 0.9643], ["O", 0.8264, 0.0137, 0.9108], ["O", 0.9907, 0.4924, 0.6334], ["O", 0.4953, 0.4909, 0.6328], ["Sc", 0.4197, 0.8063, 0.8263], ["O", 0.1894, 0.6766, 0.9142], ["Sc", 0.3293, 0.3348, 0.9336], ["Sc", 0.207, 0.9713, 0.8192], ["Sc", 0.4797, 0.1257, 0.6618], ["O", 0.8344, 0.4861, 0.6782], ["O", 0.9739, 0.9977, 0.9635], ["Sc", 0.3362, 0.6607, 0.8864], ["O", 0.4537, 0.9013, 0.7448], ["O", 0.3776, 0.4672, 0.8417], ["O", 0.2413, 0.6384, 0.8438], ["Al", 0.6417, 0.4421, 0.76], ["O", 0.778, 0.5691, 0.7321], ["O", 0.2754, 0.4572, 0.7906], ["O", 0.1688, 0.3448, 0.6325], ["O", 0.6681, 0.3503, 0.9636], ["Sc", 0.1585, 0.4367, 0.8283], ["O", 0.6355, 0.6736, 0.9167], ["O", 0.5262, 0.4545, 0.788], ["O", 0.3084, 0.1032, 0.7559], ["O", 0.1539, 0.1459, 0.6879], ["O", 0.9969, 0.9927, 0.6356], ["Sc", 0.1396, 0.4828, 0.9375], ["O", 0.933, 0.3398, 0.7389], ["Sc", 0.471, 0.0617, 0.7684], ["O", 0.989, 0.3506, 0.6812], ["O", 0.5109, 0.9997, 0.633], ["Sc", 0.2741, 0.252, 0.8516], ["Al", 0.8213, 0.9994, 0.9489], ["O", 0.374, 0.9502, 0.8066], ["Sc", 0.3012, 0.3029, 0.6573], ["O", 0.0095, 0.5239, 0.9632], ["Al", 0.2242, 0.0233, 0.8961], ["Sc", 0.5012, 0.6734, 0.6569], ["Sc", 0.4564, 0.5554, 0.7183], ["Sc", 0.3406, 0.8064, 0.7088], ["O", 0.3254, 0.6182, 0.7335], ["O", 0.0334, 0.7666, 0.8251], ["O", 0.662, 0.7508, 0.7361], ["Sc", 0.5075, 0.1852, 0.9402], ["O", 0.852, 0.5889, 0.9037], ["O", 0.1795, 0.3436, 0.9635], ["O", 0.4705, 0.3021, 0.6799], ["O", 0.6802, 0.0637, 0.7793], ["O", 0.3302, 0.4904, 0.68], ["Sc", 0.6788, 0.8333, 0.8886], ["Al", 0.5003, 0.6726, 0.9411], ["Sc", 0.9426, 0.5213, 0.7189], ["O", 0.3397, 0.1648, 0.6324], ["O", 0.3663, 0.0196, 0.9142], ["Sc", 0.0079, 0.1821, 0.8925], ["O", 0.1615, 0.2925, 0.7418], ["O", 0.3479, 0.6729, 0.9648], ["Sc", 0.1631, 0.5095, 0.661], ["O", 0.9337, 0.8128, 0.6901], ["O", 0.863, 0.034, 0.6891], ["O", 0.0642, 0.8599, 0.9013], ["O", 0.6185, 0.2627, 0.7563], ["Al", 0.989, 0.9886, 0.6738], ["O", 0.5154, 0.7293, 0.7989], ["Sc", 0.0134, 0.6996, 0.933], ["O", 0.6797, 0.1772, 0.6775], ["O", 0.0112, 0.4263, 0.7985], ["O", 0.8427, 0.6648, 0.9625], ["Sc", 0.3341, 0.1697, 0.7145]]}, "structure_after_r2scan": {"lattice_angstrom": [[9.228, 5.328, 0.0], [-9.228, 5.328, 0.0], [0.0, 0.0, 45.883]], "sites_fractional": [["Si", 0.9972, 0.4972, 0.597], ["Si", 0.1633, 0.8293, 0.5983], ["Si", 0.9979, 0.9962, 0.6], ["Si", 0.1642, 0.332, 0.5968], ["Si", 0.3309, 0.6632, 0.5967], ["Si", 0.3319, 0.1617, 0.5968], ["Si", 0.4974, 0.4955, 0.5964], ["Si", 0.6659, 0.8329, 0.5974], ["Si", 0.4999, 0.9963, 0.5974], ["Si", 0.6659, 0.3289, 0.5966], ["Si", 0.8299, 0.6623, 0.5977], ["Si", 0.832, 0.1668, 0.5977], ["C", 0.1644, 0.6638, 0.5839], ["C", 0.3316, 0.9953, 0.5842], ["C", 0.1642, 0.1634, 0.5847], ["C", 0.3321, 0.4973, 0.5831], ["C", 0.4984, 0.8301, 0.5836], ["C", 0.4993, 0.3301, 0.5835], ["C", 0.6647, 0.6648, 0.5842], ["C", 0.8336, 0.9996, 0.5849], ["C", 0.6653, 0.1637, 0.5832], ["C", 0.8315, 0.4973, 0.5835], ["C", 0.997, 0.8308, 0.5846], ["C", 0.9983, 0.3319, 0.5836], ["Si", 0.1661, 0.6661, 0.5426], ["Si", 0.3328, 0.9988, 0.5427], ["Si", 0.1657, 0.1656, 0.5429], ["Si", 0.3332, 0.4995, 0.5422], ["Si", 0.4996, 0.8328, 0.5425], ["Si", 0.5, 0.3327, 0.5423], ["Si", 0.6664, 0.6665, 0.5426], ["Si", 0.8336, 0.0, 0.5431], ["Si", 0.6664, 0.1661, 0.5423], ["Si", 0.8332, 0.4996, 0.5424], ["Si", 0.9993, 0.8331, 0.5431], ["Si", 0.9995, 0.333, 0.5424], ["C", 0.1667, 0.5, 0.5288], ["C", 0.3333, 0.8333, 0.5288], ["C", 0.1667, 1.0, 0.5288], ["C", 0.3333, 0.3333, 0.5288], ["C", 0.5, 0.6667, 0.5288], ["C", 0.5, 0.1667, 0.5288], ["C", 0.6667, 0.5, 0.5288], ["C", 0.8333, 0.8333, 0.5288], ["C", 0.6667, 1.0, 0.5288], ["C", 0.8333, 0.3333, 0.5288], ["C", 0.0, 0.6667, 0.5288], ["C", 0.0, 0.1667, 0.5288], ["Si", 0.1667, 0.5, 0.4875], ["Si", 0.3333, 0.8333, 0.4875], ["Si", 0.1667, 1.0, 0.4875], ["Si", 0.3333, 0.3333, 0.4875], ["Si", 0.5, 0.6667, 0.4875], ["Si", 0.5, 0.1667, 0.4875], ["Si", 0.6667, 0.5, 0.4875], ["Si", 0.8333, 0.8333, 0.4875], ["Si", 0.6667, 1.0, 0.4875], ["Si", 0.8333, 0.3333, 0.4875], ["Si", 0.0, 0.6667, 0.4875], ["Si", 0.0, 0.1667, 0.4875], ["C", 0.1667, 0.6667, 0.4738], ["C", 0.3333, 0.0, 0.4738], ["C", 0.1667, 0.1667, 0.4738], ["C", 0.3333, 0.5, 0.4738], ["C", 0.5, 0.8333, 0.4738], ["C", 0.5, 0.3333, 0.4738], ["C", 0.6667, 0.6667, 0.4738], ["C", 0.8333, 0.0, 0.4738], ["C", 0.6667, 0.1667, 0.4738], ["C", 0.8333, 0.5, 0.4738], ["C", 0.0, 0.8333, 0.4738], ["C", 0.0, 0.3333, 0.4738], ["Si", 0.1667, 0.6667, 0.4326], ["Si", 0.3333, 0.0, 0.4326], ["Si", 0.1667, 0.1667, 0.4326], ["Si", 0.3333, 0.5, 0.4326], ["Si", 0.5, 0.8333, 0.4326], ["Si", 0.5, 0.3333, 0.4326], ["Si", 0.6667, 0.6667, 0.4326], ["Si", 0.8333, 0.0, 0.4326], ["Si", 0.6667, 0.1667, 0.4326], ["Si", 0.8333, 0.5, 0.4326], ["Si", 0.0, 0.8333, 0.4326], ["Si", 0.0, 0.3333, 0.4326], ["C", 1.0, 0.5, 0.419], ["C", 0.1667, 0.8333, 0.419], ["C", 0.0, 0.0, 0.419], ["C", 0.1667, 0.3333, 0.419], ["C", 0.3333, 0.6667, 0.419], ["C", 0.3333, 0.1667, 0.419], ["C", 0.5, 0.5, 0.419], ["C", 0.6667, 0.8333, 0.419], ["C", 0.5, 1.0, 0.419], ["C", 0.6667, 0.3333, 0.419], ["C", 0.8333, 0.6667, 0.419], ["C", 0.8333, 0.1667, 0.419], ["Si", 1.0, 0.5, 0.3778], ["Si", 0.1667, 0.8333, 0.3778], ["Si", 0.0, 0.0, 0.3778], ["Si", 0.1667, 0.3333, 0.3778], ["Si", 0.3333, 0.6667, 0.3778], ["Si", 0.3333, 0.1667, 0.3778], ["Si", 0.5, 0.5, 0.3778], ["Si", 0.6667, 0.8333, 0.3778], ["Si", 0.5, 1.0, 0.3778], ["Si", 0.6667, 0.3333, 0.3778], ["Si", 0.8333, 0.6667, 0.3778], ["Si", 0.8333, 0.1667, 0.3778], ["C", 0.1667, 0.6667, 0.364], ["C", 0.3333, 0.0, 0.364], ["C", 0.1667, 0.1667, 0.364], ["C", 0.3333, 0.5, 0.364], ["C", 0.5, 0.8333, 0.364], ["C", 0.5, 0.3333, 0.364], ["C", 0.6667, 0.6667, 0.364], ["C", 0.8333, 0.0, 0.364], ["C", 0.6667, 0.1667, 0.364], ["C", 0.8333, 0.5, 0.364], ["C", 0.0, 0.8333, 0.364], ["C", 0.0, 0.3333, 0.364], ["H", 0.1667, 0.6667, 0.3407], ["H", 0.3333, 0.0, 0.3407], ["H", 0.1667, 0.1667, 0.3407], ["H", 0.3333, 0.5, 0.3407], ["H", 0.5, 0.8333, 0.3407], ["H", 0.5, 0.3333, 0.3407], ["H", 0.6667, 0.6667, 0.3407], ["H", 0.8333, 0.0, 0.3407], ["H", 0.6667, 0.1667, 0.3407], ["H", 0.8333, 0.5, 0.3407], ["H", 0.0, 0.8333, 0.3407], ["H", 0.0, 0.3333, 0.3407], ["Si", 0.0015, 0.5044, 0.9992], ["Si", 0.1694, 0.8356, 0.9996], ["Si", 0.9974, 0.9999, 0.9989], ["Si", 0.1679, 0.3341, 0.9997], ["Si", 0.3358, 0.668, 0.001], ["Si", 0.3347, 0.1701, 0.9999], ["Si", 0.5012, 0.5032, 0.9999], ["Si", 0.6663, 0.8344, 0.0009], ["Si", 0.5023, 0.0045, 0.0009], ["Si", 0.6702, 0.3391, 0.9996], ["Si", 0.8368, 0.6684, 0.9987], ["Si", 0.8323, 0.1667, 0.9996], ["C", 0.169, 0.6687, 0.0135], ["C", 0.3341, 0.003, 0.0135], ["C", 0.1661, 0.1667, 0.0128], ["C", 0.3344, 0.5008, 0.0139], ["C", 0.5009, 0.8359, 0.014], ["C", 0.5016, 0.3369, 0.0134], ["C", 0.669, 0.6682, 0.013], ["C", 0.8327, 0.0006, 0.0142], ["C", 0.6685, 0.1712, 0.0135], ["C", 0.8358, 0.5031, 0.0135], ["C", 0.0019, 0.8352, 0.0126], ["C", 0.0008, 0.3356, 0.0124], ["Si", 0.1669, 0.6668, 0.0547], ["Si", 0.3331, 0.0005, 0.0547], ["Si", 0.1663, 0.1663, 0.0544], ["Si", 0.3333, 0.4998, 0.0549], ["Si", 0.5001, 0.8339, 0.0551], ["Si", 0.5003, 0.334, 0.0546], ["Si", 0.6674, 0.6667, 0.0546], ["Si", 0.8331, 0.9998, 0.0549], ["Si", 0.6671, 0.1676, 0.0547], ["Si", 0.8338, 0.5004, 0.0546], ["Si", 0.0002, 0.8335, 0.0543], ["Si", 1.0, 0.3336, 0.0542], ["C", 0.1667, 0.5, 0.0685], ["C", 0.3333, 0.8333, 0.0685], ["C", 0.1667, 1.0, 0.0685], ["C", 0.3333, 0.3333, 0.0685], ["C", 0.5, 0.6667, 0.0685], ["C", 0.5, 0.1667, 0.0685], ["C", 0.6667, 0.5, 0.0685], ["C", 0.8333, 0.8333, 0.0685], ["C", 0.6667, 1.0, 0.0685], ["C", 0.8333, 0.3333, 0.0685], ["C", 0.0, 0.6667, 0.0685], ["C", 0.0, 0.1667, 0.0685], ["Si", 0.1667, 0.5, 0.1098], ["Si", 0.3333, 0.8333, 0.1098], ["Si", 0.1667, 1.0, 0.1098], ["Si", 0.3333, 0.3333, 0.1098], ["Si", 0.5, 0.6667, 0.1098], ["Si", 0.5, 0.1667, 0.1098], ["Si", 0.6667, 0.5, 0.1098], ["Si", 0.8333, 0.8333, 0.1098], ["Si", 0.6667, 1.0, 0.1098], ["Si", 0.8333, 0.3333, 0.1098], ["Si", 0.0, 0.6667, 0.1098], ["Si", 0.0, 0.1667, 0.1098], ["C", 0.1667, 0.6667, 0.1235], ["C", 0.3333, 0.0, 0.1235], ["C", 0.1667, 0.1667, 0.1235], ["C", 0.3333, 0.5, 0.1235], ["C", 0.5, 0.8333, 0.1235], ["C", 0.5, 0.3333, 0.1235], ["C", 0.6667, 0.6667, 0.1235], ["C", 0.8333, 0.0, 0.1235], ["C", 0.6667, 0.1667, 0.1235], ["C", 0.8333, 0.5, 0.1235], ["C", 0.0, 0.8333, 0.1235], ["C", 0.0, 0.3333, 0.1235], ["Si", 0.1667, 0.6667, 0.1646], ["Si", 0.3333, 0.0, 0.1646], ["Si", 0.1667, 0.1667, 0.1646], ["Si", 0.3333, 0.5, 0.1646], ["Si", 0.5, 0.8333, 0.1646], ["Si", 0.5, 0.3333, 0.1646], ["Si", 0.6667, 0.6667, 0.1646], ["Si", 0.8333, 0.0, 0.1646], ["Si", 0.6667, 0.1667, 0.1646], ["Si", 0.8333, 0.5, 0.1646], ["Si", 0.0, 0.8333, 0.1646], ["Si", 0.0, 0.3333, 0.1646], ["C", 1.0, 0.5, 0.1782], ["C", 0.1667, 0.8333, 0.1782], ["C", 0.0, 0.0, 0.1782], ["C", 0.1667, 0.3333, 0.1782], ["C", 0.3333, 0.6667, 0.1782], ["C", 0.3333, 0.1667, 0.1782], ["C", 0.5, 0.5, 0.1782], ["C", 0.6667, 0.8333, 0.1782], ["C", 0.5, 1.0, 0.1782], ["C", 0.6667, 0.3333, 0.1782], ["C", 0.8333, 0.6667, 0.1782], ["C", 0.8333, 0.1667, 0.1782], ["Si", 1.0, 0.5, 0.2195], ["Si", 0.1667, 0.8333, 0.2195], ["Si", 0.0, 0.0, 0.2195], ["Si", 0.1667, 0.3333, 0.2195], ["Si", 0.3333, 0.6667, 0.2195], ["Si", 0.3333, 0.1667, 0.2195], ["Si", 0.5, 0.5, 0.2195], ["Si", 0.6667, 0.8333, 0.2195], ["Si", 0.5, 1.0, 0.2195], ["Si", 0.6667, 0.3333, 0.2195], ["Si", 0.8333, 0.6667, 0.2195], ["Si", 0.8333, 0.1667, 0.2195], ["C", 0.1667, 0.6667, 0.2332], ["C", 0.3333, 0.0, 0.2332], ["C", 0.1667, 0.1667, 0.2332], ["C", 0.3333, 0.5, 0.2332], ["C", 0.5, 0.8333, 0.2332], ["C", 0.5, 0.3333, 0.2332], ["C", 0.6667, 0.6667, 0.2332], ["C", 0.8333, 0.0, 0.2332], ["C", 0.6667, 0.1667, 0.2332], ["C", 0.8333, 0.5, 0.2332], ["C", 0.0, 0.8333, 0.2332], ["C", 0.0, 0.3333, 0.2332], ["H", 0.1667, 0.6667, 0.2566], ["H", 0.3333, 0.0, 0.2566], ["H", 0.1667, 0.1667, 0.2566], ["H", 0.3333, 0.5, 0.2566], ["H", 0.5, 0.8333, 0.2566], ["H", 0.5, 0.3333, 0.2566], ["H", 0.6667, 0.6667, 0.2566], ["H", 0.8333, 0.0, 0.2566], ["H", 0.6667, 0.1667, 0.2566], ["H", 0.8333, 0.5, 0.2566], ["H", 0.0, 0.8333, 0.2566], ["H", 0.0, 0.3333, 0.2566], ["O", 0.3277, 0.6516, 0.6326], ["Sc", 0.986, 0.5999, 0.7948], ["O", 0.8284, 0.1782, 0.6334], ["Sc", 0.6537, 0.4761, 0.6607], ["O", 0.8159, 0.8147, 0.8634], ["Sc", 0.9975, 0.692, 0.6602], ["O", 0.2586, 0.0434, 0.859], ["O", 0.5033, 0.8214, 0.684], ["O", 0.8236, 0.1475, 0.9644], ["O", 0.1761, 0.8306, 0.9638], ["O", 0.4566, 0.3807, 0.7361], ["O", 0.1279, 0.6502, 0.6895], ["Sc", 0.5932, 0.8524, 0.7629], ["O", 0.508, 0.3394, 0.9168], ["O", 0.151, 0.8169, 0.6336], ["O", 0.0332, 0.3439, 0.9065], ["Sc", 0.7982, 0.2771, 0.7746], ["Sc", 0.686, 0.0038, 0.6632], ["O", 0.3386, 0.5144, 0.9176], ["O", 0.6602, 0.8347, 0.6334], ["O", 0.4978, 0.0097, 0.9651], ["Sc", 0.9991, 0.22, 0.7107], ["O", 0.2444, 0.1692, 0.8108], ["O", 0.3564, 0.0062, 0.696], ["O", 0.0719, 0.62, 0.7548], ["Sc", 0.9321, 0.7324, 0.8702], ["O", 0.4855, 0.7976, 0.9168], ["O", 0.7886, 0.4662, 0.7853], ["Al", 0.4517, 0.5381, 0.8072], ["O", 0.5103, 0.8039, 0.8619], ["O", 0.0889, 0.2441, 0.8518], ["O", 0.6267, 0.6211, 0.6858], ["O", 0.6709, 0.3264, 0.6331], ["Sc", 0.3044, 0.2796, 0.7721], ["Sc", 0.1509, 0.47, 0.7583], ["Al", 0.7685, 0.7077, 0.7125], ["O", 0.3464, 0.1839, 0.9638], ["O", 0.5013, 0.5154, 0.9634], ["O", 0.82, 0.6452, 0.6336], ["Sc", 0.6847, 0.524, 0.932], ["O", 0.2054, 0.1776, 0.9009], ["Al", 0.8306, 0.3245, 0.6577], ["Sc", 0.3512, 0.8475, 0.9385], ["O", 0.6623, 0.8341, 0.9643], ["O", 0.8249, 0.0073, 0.9112], ["O", 0.9898, 0.4914, 0.6336], ["O", 0.4945, 0.4889, 0.6329], ["Sc", 0.4133, 0.7975, 0.8268], ["O", 0.1883, 0.6702, 0.9146], ["Sc", 0.3303, 0.3307, 0.9345], ["Sc", 0.2044, 0.9656, 0.8197], ["Sc", 0.4785, 0.124, 0.6614], ["O", 0.8328, 0.4836, 0.6784], ["O", 0.975, 0.9948, 0.9637], ["Sc", 0.3336, 0.6533, 0.887], ["O", 0.4469, 0.8925, 0.7453], ["O", 0.3761, 0.4608, 0.8416], ["O", 0.2357, 0.6273, 0.8441], ["Al", 0.6383, 0.4365, 0.7599], ["O", 0.7755, 0.566, 0.7323], ["O", 0.272, 0.4515, 0.7907], ["O", 0.1678, 0.3424, 0.6326], ["O", 0.668, 0.347, 0.9639], ["Sc", 0.1545, 0.4259, 0.8286], ["O", 0.6348, 0.6687, 0.9168], ["O", 0.5236, 0.4494, 0.7879], ["O", 0.306, 0.0983, 0.7556], ["O", 0.1516, 0.1431, 0.6881], ["O", 0.9963, 0.9921, 0.6357], ["Sc", 0.1372, 0.4752, 0.9377], ["O", 0.9304, 0.3369, 0.7386], ["Sc", 0.4669, 0.0549, 0.7686], ["O", 0.9869, 0.3477, 0.6812], ["O", 0.5107, 0.9983, 0.633], ["Sc", 0.2776, 0.2473, 0.8522], ["Al", 0.8218, 0.9957, 0.9494], ["O", 0.3715, 0.9451, 0.807], ["Sc", 0.2995, 0.3001, 0.6574], ["O", 0.0093, 0.519, 0.9633], ["Al", 0.2262, 0.0187, 0.8967], ["Sc", 0.5, 0.6711, 0.6569], ["Sc", 0.4546, 0.5516, 0.7184], ["Sc", 0.3386, 0.8032, 0.7086], ["O", 0.321, 0.6114, 0.7334], ["O", 0.0327, 0.7599, 0.8258], ["O", 0.6592, 0.7467, 0.7362], ["Sc", 0.5097, 0.182, 0.9405], ["O", 0.8534, 0.5845, 0.9043], ["O", 0.1798, 0.3409, 0.9638], ["O", 0.4695, 0.2998, 0.6799], ["O", 0.6774, 0.0579, 0.7786], ["O", 0.3284, 0.4877, 0.6801], ["Sc", 0.6772, 0.8282, 0.889], ["Al", 0.5007, 0.669, 0.9414], ["Sc", 0.9407, 0.5194, 0.7192], ["O", 0.339, 0.1636, 0.6325], ["O", 0.37, 0.0163, 0.9141], ["Sc", 0.0085, 0.1703, 0.8925], ["O", 0.1542, 0.2846, 0.7426], ["O", 0.349, 0.6702, 0.9648], ["Sc", 0.1614, 0.5065, 0.6608], ["O", 0.932, 0.8108, 0.6903], ["O", 0.8609, 0.0312, 0.6891], ["O", 0.0674, 0.8556, 0.9021], ["O", 0.6145, 0.257, 0.756], ["Al", 0.9869, 0.9866, 0.6737], ["O", 0.5091, 0.7227, 0.799], ["Sc", 0.0139, 0.6954, 0.9341], ["O", 0.6783, 0.1754, 0.6777], ["O", 0.0062, 0.417, 0.7987], ["O", 0.8426, 0.6619, 0.9628], ["Sc", 0.3328, 0.1656, 0.7143]]}, "definitions": "The barrier for holes is the channel's valence edge less the insulator's, and that for electrons is the insulator's conduction edge less the channel's. By our own rule, the glass's valence edge passes over one filled level for every 20 anions, which in oxides usually puts it 0.2 to 0.7 eV under the highest, and with nitrogen can put it further. Its conduction edge passes over up to as many empty levels that are spread over fewer than ten atoms.", "run_times": ["r²SCAN and HSE06 on the channel's crystal (8 atoms): 8 s on 16 vCPUs (Intel Xeon).", "melt, quench and vibrations of the glass with PET-MAD, 6 runs (110 atoms): 2,242 to 2,596 s each on 4 vCPUs (AMD EPYC).", "r²SCAN relaxation of the glass in the DFT code, 6 runs (110 atoms): 73 to 520 s each on 16 vCPUs (AMD EPYC, Intel Xeon).", "levels of the glass in the DFT code, once with HSE06 and twice with dielectric-dependent PBE0, 6 runs (110 atoms): 226 to 497 s each on 16 vCPUs (AMD EPYC, Intel Xeon).", "melt and quench of the insulator on the channel with PET-MAD, 10 runs (280 atoms): 595 to 3,584 s each on 16 vCPUs (AMD EPYC, Intel Xeon).", "r²SCAN relaxation of the stack in the DFT code, 10 runs (376 atoms): 177 to 753 s each on 16 vCPUs (AMD EPYC, Intel Xeon)."]}